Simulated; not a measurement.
{"material": "amorphous SiO₂/largely crystalline HfO₂ with an oxide layer of 50% Mg and 50% Sc, at 10.9×10¹⁴ cations/cm²", "family": "thinner and thicker dipole layers between amorphous silica and largely crystalline hafnia", "design": {"dopant": "Sc", "codopant": "Mg", "share": 50, "cations": 12}, "added_cations_1e14_per_cm2": {"Mg": 5.44, "Sc": 5.44}, "method": "Learned potentials made this structure. NEP89 quenched the two films, and PET-MAD relaxed them, and then, with every mass set to 25 u, melted the middle of the stack at 5000 K, held it at 3200 K for 4.5 ps, cooled it to 1400 K in 9 ps and then to 100 K, and relaxed it. r²SCAN at 500 eV (PAW, Γ point, dipole correction) then relaxed it for up to 12 steps, towards 0.12 eV/Å. Atoms tagged 0 stayed where the potentials put them, and those tagged 2 moved as one body. The undoped stacks' and crystalline oxides' values were calculated beforehand in the DFT code, with the same PAW files. A threshold shift is the vacuum step of a blank, which is the same stack with a layer of HfO₂, less this stack's. The blank's layer has as many cations as this one. What HSE06 adds to the blank is taken from a blank with eight. No cell was tested for whether bonds still join the silica to the hafnia.", "check_against_measurements": "At this dose the method failed its check. With La, Al and Y, mean shifts from the blank were 0.37 V off, where predicting no shift gives 0.29, though the three came out in the measured order. From the stack with no layer, which wasn't the check's zero, they were 0.20 V off. The measured values were interpolated or scaled from other doses, and the other elements and quantities are unchecked at this one. Measured with Mg alone, in other stacks: −0.2 V (Ritzenthaler et al., ICICDT 2015) and −0.5 V (Sato et al., VLSI Symposium 2008), both at unknown doses. Measured with Sc alone, in other stacks: −0.05 V for a whole film of its oxide, with fixed charge taken out (Adachi et al., ECS Transactions 11(4), 157, 2007).", "limits": "There is no silicon channel, gate metal or fixed charge, and the layer was put at the interface by hand. The potentials have no explicit long-range electrostatics. PET-MAD's energies favour large dipoles more than r²SCAN's do, so it probably exaggerates differences between layers. The slab's free faces can set its gap. The melt's height is fixed by an assumed volume for each oxide, which the added thickness mostly repeats.", "note": "This is one small glass. Its step scatters from glass to glass by 0.6 to 1.2 V, depending on the layer, so only the mean of many is a prediction. A state's shares are as the DFT code divides it among the atoms, and another division would give other shares.", "zero_of_the_shifts": "The blank only adds HfO₂ to HfO₂, which should shift nothing, yet its vacuum step lies 0.41 ± 0.05 V from that of the stack with no layer, for an unknown cause. So the zero of these shifts is unsure by about that much, and those from the blank were mostly more negative than the measured ones.", "threshold_shift_of_all_cells_V": {"mean": -0.558, "standard_error": 0.078, "cells": 127, "mean_from_the_stack_with_no_layer": -0.146}, "r2SCAN": {"vacuum_step_hafnia_less_silica_eV": -0.636, "slab_gap_eV": 4.47, "highest_filled_state_shares": {"O": 0.94, "Si": 0.01, "Hf": 0.03, "Mg": 0.01, "Sc": 0.01}, "lowest_empty_state_shares": {"O": 0.58, "Si": 0.24, "Hf": 0.02, "Mg": 0.09, "Sc": 0.08}, "threshold_shift_V": -0.71, "largest_force_left_eV_per_angstrom": 0.088, "dopants": {"Mg": {"effective_coordination_number": 3.85, "oxygen_bond_angstrom": 2.035, "share_of_its_oxygens_on_Si": 0.72, "share_of_its_oxygens_on_Hf": 0.22}, "Sc": {"effective_coordination_number": 5.37, "oxygen_bond_angstrom": 2.099, "share_of_its_oxygens_on_Si": 0.48, "share_of_its_oxygens_on_Hf": 0.56}}, "Si_O_Si_bridges": 40, "oxygens_on_one_Si": 17, "O_O_bonds": 0}, "HSE06_on_that_structure": {"vacuum_step_hafnia_less_silica_eV": -0.699, "slab_gap_eV": 5.45}, "structure_from_the_learned_potentials": {"cell_angstrom": [10.5, 10.5, 29.0], "elements": "O Si Si Si O O O Si O O O O O O O Si O O Si Si O O Si O O Si O O Si O Si O Si O Si O O O Si O O O O O Si Si O O O Si O O O O Si O O Si O O O O O Si O Si O Si Si Si O O O O Hf O O O Hf Hf O Hf O Hf Hf O O Hf O O O O Hf O O O O Hf Hf O O O Hf O O Hf O O O O Hf O Hf Hf O O Hf Hf Hf O O O O O O O O O Hf O O Hf Hf Hf Hf O O O O Hf O O O O Mg O Mg Sc O O Mg O Sc O O O O Sc O Mg Mg O O O Sc Sc Mg O O O Sc", "tags": "000101011001010100111011011100010111100000010000100101010111101011000101121212111112222212121112122222221121222112121211212212111121221211222111111111111111111111111111111", "positions_angstrom": [[7.743, 0.365, 5.495], [9.655, 6.299, 8.114], [7.18, 1.645, 6.37], [9.513, 7.316, 11.199], [1.966, 5.513, 5.697], [2.634, 4.268, 9.512], [10.245, 7.582, 7.329], [1.676, 8.668, 10.021], [0.404, 9.768, 10.126], [6.762, 8.245, 5.3], [7.498, 1.3, 7.948], [9.859, 1.373, 11.068], [8.402, 5.485, 7.463], [2.607, 5.571, 11.667], [0.429, 5.288, 8.035], [9.373, 0.859, 12.583], [3.124, 0.401, 6.721], [3.268, 7.054, 7.459], [2.054, 0.406, 14.973], [2.916, 1.596, 12.252], [7.542, 5.471, 14.363], [9.973, 4.476, 5.743], [2.798, 5.808, 10.087], [4.862, 5.588, 13.035], [5.882, 6.712, 7.288], [8.386, 6.802, 13.908], [0.524, 7.818, 11.575], [6.923, 10.217, 10.088], [1.796, 0.036, 7.591], [5.55, 1.588, 6.171], [4.544, 6.226, 8.046], [9.037, 6.379, 12.448], [3.195, 3.532, 8.138], [9.399, 6.653, 9.694], [6.755, 4.229, 15.021], [9.107, 1.978, 13.745], [6.278, 2.984, 14.033], [1.057, 1.199, 8.486], [6.973, 10.341, 8.497], [4.412, 6.795, 5.161], [4.245, 4.676, 7.664], [9.366, 8.758, 5.309], [4.045, 2.17, 8.246], [4.43, 1.436, 11.731], [7.913, 9.271, 5.89], [8.308, 4.665, 6.066], [7.144, 5.593, 5.262], [2.264, 9.379, 8.637], [2.514, 0.39, 13.337], [2.872, 6.86, 5.882], [5.365, 10.351, 8.139], [4.348, 6.29, 9.664], [7.734, 9.245, 7.538], [2.743, 9.218, 11.141], [6.051, 6.814, 5.676], [1.893, 1.477, 10.997], [7.751, 3.126, 6.04], [7.247, 9.513, 11.572], [3.388, 0.55, 15.884], [3.285, 7.703, 13.218], [1.861, 7.06, 9.653], [1.903, 3.441, 7.126], [8.423, 8.518, 11.181], [0.908, 4.65, 6.603], [6.144, 2.432, 18.05], [3.324, 6.107, 13.005], [0.64, 10.018, 6.62], [0.274, 8.526, 6.129], [4.538, 0.976, 7.289], [0.646, 0.876, 10.115], [1.712, 7.989, 5.491], [7.767, 0.277, 12.515], [5.376, 4.547, 15.837], [2.287, 5.718, 22.018], [10.074, 2.178, 19.607], [10.26, 2.222, 21.811], [6.254, 9.176, 18.053], [2.288, 9.218, 22.021], [4.938, 2.194, 19.755], [4.875, 5.702, 19.703], [10.227, 10.098, 13.126], [10.114, 5.667, 19.703], [0.113, 4.223, 15.645], [3.754, 9.217, 23.418], [6.418, 0.474, 22.316], [7.534, 2.225, 22.019], [5.006, 5.723, 21.834], [6.418, 7.472, 22.316], [0.89, 3.924, 20.158], [5.049, 0.471, 23.791], [2.599, 5.456, 14.322], [7.864, 3.974, 23.835], [10.038, 9.221, 19.64], [4.81, 7.662, 15.575], [8.904, 3.963, 19.698], [7.531, 9.224, 22.021], [8.783, 8.993, 17.851], [3.754, 2.216, 23.418], [9.011, 2.222, 23.399], [10.303, 7.472, 23.766], [7.862, 0.475, 23.834], [10.259, 5.721, 21.811], [3.753, 5.717, 23.416], [5.006, 9.222, 21.835], [0.936, 7.438, 20.115], [2.271, 0.422, 18.601], [2.606, 7.466, 23.834], [8.894, 0.415, 19.512], [2.606, 3.967, 23.834], [5.049, 7.468, 23.791], [1.174, 0.467, 22.299], [2.988, 3.788, 16.399], [2.256, 7.51, 18.474], [1.174, 3.967, 22.296], [3.646, 1.968, 18.141], [2.605, 0.467, 23.839], [7.507, 3.969, 18.251], [9.011, 5.721, 23.398], [3.786, 6.02, 16.013], [6.388, 5.733, 18.261], [10.304, 3.969, 23.767], [8.911, 7.454, 19.949], [10.301, 0.472, 23.767], [5.049, 3.971, 23.792], [6.231, 7.528, 20.142], [5.007, 2.224, 21.835], [6.124, 0.487, 20.137], [1.017, 5.632, 18.262], [4.899, 9.263, 19.719], [3.669, 5.896, 18.021], [2.288, 2.216, 22.02], [7.53, 7.465, 18.517], [1.173, 7.468, 22.296], [9.01, 9.222, 23.399], [7.741, 0.305, 17.645], [7.533, 5.722, 22.019], [1.967, 6.989, 16.451], [3.597, 0.404, 20.076], [7.864, 7.472, 23.833], [6.418, 3.973, 22.317], [10.259, 9.222, 21.811], [2.951, 2.952, 13.153], [0.88, 0.457, 20.169], [6.238, 3.942, 20.134], [7.238, 1.179, 14.436], [8.748, 0.387, 15.873], [5.454, 7.747, 13.6], [1.623, 8.933, 12.911], [6.096, 0.649, 16.09], [9.596, 7.242, 14.97], [9.796, 9.341, 15.021], [3.728, 3.979, 19.803], [4.723, 2.264, 16.493], [1.028, 9.244, 18.252], [8.929, 5.904, 17.844], [1.323, 9.473, 15.029], [1.054, 2.117, 18.214], [2.273, 3.857, 18.441], [3.719, 7.487, 19.929], [4.86, 3.535, 12.791], [4.509, 10.084, 10.961], [7.393, 8.05, 13.843], [5.771, 9.045, 12.016], [1.076, 1.69, 15.212], [9.622, 2.384, 15.802], [0.069, 6.06, 16.394], [4.819, 9.492, 16.458], [8.854, 2.22, 17.823], [7.795, 3.589, 16.104], [3.563, 9.257, 18.059], [1.85, 3.612, 14.843]]}, "structure_after_r2SCAN": {"cell_angstrom": [10.5, 10.5, 29.0], "elements": "O Si Si Si O O O Si O O O O O O O Si O O Si Si O O Si O O Si O O Si O Si O Si O Si O O O Si O O O O O Si Si O O O Si O O O O Si O O Si O O O O O Si O Si O Si Si Si O O O O Hf O O O Hf Hf O Hf O Hf Hf O O Hf O O O O Hf O O O O Hf Hf O O O Hf O O Hf O O O O Hf O Hf Hf O O Hf Hf Hf O O O O O O O O O Hf O O Hf Hf Hf Hf O O O O Hf O O O O Mg O Mg Sc O O Mg O Sc O O O O Sc O Mg Mg O O O Sc Sc Mg O O O Sc", "tags": "000101011001010100111011011100010111100000010000100101010111101011000101121212111112222212121112122222221121222112121211212212111121221211222111111111111111111111111111111", "positions_angstrom": [[7.743, 0.365, 5.495], [9.655, 6.299, 8.114], [7.18, 1.645, 6.37], [9.618, 7.264, 11.15], [1.966, 5.513, 5.697], [2.641, 4.248, 9.507], [10.245, 7.582, 7.329], [1.675, 8.601, 10.001], [0.425, 9.719, 10.094], [6.762, 8.245, 5.3], [7.498, 1.3, 7.948], [9.903, 1.345, 10.964], [8.402, 5.485, 7.463], [2.653, 5.575, 11.624], [0.429, 5.288, 8.035], [9.497, 0.765, 12.464], [3.124, 0.401, 6.721], [3.268, 7.054, 7.459], [2.17, 0.209, 14.917], [3.147, 1.347, 12.153], [7.75, 5.435, 14.279], [9.973, 4.476, 5.743], [2.799, 5.795, 10.047], [5.013, 5.539, 12.916], [5.882, 6.712, 7.288], [8.669, 6.718, 13.865], [0.631, 7.763, 11.47], [6.958, 10.125, 10.063], [1.796, 0.036, 7.591], [5.55, 1.588, 6.171], [4.544, 6.226, 8.046], [9.207, 6.286, 12.372], [3.195, 3.532, 8.138], [9.409, 6.596, 9.678], [7.13, 4.07, 14.85], [9.268, 1.885, 13.608], [6.625, 2.929, 13.78], [1.057, 1.199, 8.486], [6.973, 10.341, 8.497], [4.412, 6.795, 5.161], [4.245, 4.676, 7.664], [9.366, 8.758, 5.309], [4.045, 2.17, 8.246], [4.563, 1.062, 11.49], [7.913, 9.271, 5.89], [8.308, 4.665, 6.066], [7.144, 5.593, 5.262], [2.264, 9.379, 8.637], [2.78, 0.198, 13.332], [2.872, 6.86, 5.882], [5.365, 10.351, 8.139], [4.358, 6.299, 9.657], [7.734, 9.245, 7.538], [2.809, 9.064, 11.086], [6.051, 6.814, 5.676], [1.95, 1.332, 11.044], [7.751, 3.126, 6.04], [7.362, 9.424, 11.516], [3.311, 0.338, 16.032], [3.42, 7.628, 13.204], [1.853, 7.004, 9.555], [1.903, 3.441, 7.126], [8.557, 8.471, 11.123], [0.908, 4.65, 6.603], [6.809, 2.06, 17.735], [3.457, 6.059, 12.919], [0.64, 10.018, 6.62], [0.274, 8.526, 6.129], [4.538, 0.976, 7.289], [0.712, 0.818, 10.101], [1.712, 7.989, 5.491], [7.888, 0.184, 12.426], [5.759, 4.281, 15.697], [3.06, 5.483, 21.708], [10.809, 2.01, 19.355], [11.033, 1.988, 21.501], [6.868, 8.981, 17.708], [3.061, 8.984, 21.711], [5.596, 1.967, 19.438], [5.533, 5.493, 19.403], [10.358, 10.014, 12.993], [10.775, 5.462, 19.425], [0.439, 4.061, 15.423], [4.526, 8.982, 23.108], [7.191, 0.239, 22.006], [8.306, 1.99, 21.709], [5.778, 5.488, 21.524], [7.191, 7.237, 22.007], [1.619, 3.709, 19.876], [5.821, 0.236, 23.481], [2.802, 5.281, 14.188], [8.637, 3.739, 23.525], [10.762, 9.007, 19.376], [5.272, 7.366, 15.377], [9.601, 3.786, 19.464], [8.303, 8.989, 21.711], [9.411, 8.877, 17.696], [4.526, 1.982, 23.108], [9.783, 1.987, 23.089], [11.075, 7.238, 23.456], [8.635, 0.24, 23.524], [11.032, 5.487, 21.501], [4.525, 5.482, 23.106], [5.778, 8.988, 21.525], [1.648, 7.223, 19.831], [2.94, 0.226, 18.2], [3.378, 7.232, 23.525], [9.636, 0.244, 19.382], [3.378, 3.732, 23.524], [5.822, 7.234, 23.482], [1.946, 0.233, 21.989], [3.376, 3.565, 16.098], [2.907, 7.318, 18.197], [1.946, 3.732, 21.986], [4.236, 1.892, 17.911], [3.378, 0.232, 23.529], [8.137, 3.749, 18.053], [9.783, 5.486, 23.089], [4.204, 5.755, 15.76], [7.01, 5.523, 17.97], [11.077, 3.734, 23.457], [9.618, 7.231, 19.662], [11.074, 0.237, 23.457], [5.822, 3.736, 23.482], [6.959, 7.323, 19.839], [5.779, 1.989, 21.525], [6.954, 0.24, 19.724], [1.607, 5.393, 17.957], [5.571, 9.013, 19.399], [4.224, 5.618, 17.768], [3.061, 1.981, 21.71], [8.219, 7.256, 18.228], [1.946, 7.234, 21.986], [9.782, 8.987, 23.089], [8.289, 0.196, 17.839], [8.305, 5.488, 21.71], [2.514, 6.85, 16.229], [4.384, 0.193, 19.68], [8.636, 7.237, 23.523], [7.191, 3.738, 22.007], [11.031, 8.987, 21.501], [3.299, 2.75, 12.982], [1.633, 0.238, 19.866], [6.964, 3.676, 19.808], [7.423, 1.032, 14.28], [8.817, 0.3, 15.787], [5.799, 7.514, 13.469], [1.742, 8.814, 12.874], [5.936, 0.504, 15.436], [9.922, 7.085, 14.866], [9.828, 9.225, 14.936], [4.45, 3.768, 19.567], [5.124, 2.126, 16.166], [1.678, 9.028, 17.963], [9.528, 5.688, 17.588], [1.368, 9.316, 14.91], [1.688, 1.923, 17.93], [2.924, 3.66, 18.197], [4.431, 7.252, 19.645], [5.112, 3.518, 12.705], [4.618, 9.743, 10.861], [7.737, 8.023, 13.852], [5.947, 8.807, 11.95], [1.244, 1.537, 14.962], [9.885, 2.205, 15.574], [0.607, 5.881, 16.143], [5.411, 9.198, 16.172], [9.452, 2.058, 17.668], [8.199, 3.431, 15.886], [4.214, 8.979, 17.784], [2.129, 3.393, 14.629]]}, "run_times": ["melt and quench of 2 cells with the learned potential PET-MAD, 64 runs (171 atoms): 2,186 to 6,576 s each on 4 vCPUs (AMD EPYC, Intel Xeon).", "r²SCAN relaxation, 127 runs (171 atoms): 106 to 808 s each on 16 vCPUs (AMD EPYC, Intel Xeon).", "HSE06 single point, 4 runs (171 atoms): 643 to 748 s each on 16 vCPUs (AMD EPYC)."]}